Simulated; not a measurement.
{"formula": "MnRuAl2", "space_group": "P4/mmm", "property": "Mössbauer parameters", "of": {"nucleus": "99Ru"}, "method": {"name": "r²SCAN", "program": "dft", "known_error": "In our tests its isomer shifts missed 11 measured ones by 0.06 mm/s on average, of a range of 1.9."}, "notes": ["The parameters are for atoms at rest. Velocities are for the γ ray of 89.4 keV. The coupling is eQVzz, for the excited level's tabulated quadrupole moment Q of +231 mb (Stone, IAEA, INDC(NDS)-0833, 2021).", "The hyperfine field rests on the calculated magnetic order, leaves out its orbital and dipolar parts, which can be as large, and isn't given as a value. In our tests on two oxides, with parallel spins, it was 0.9 and 2.9 times the measured one.", "The isomer shift is against Ru metal, from the density at the nucleus by a straight line that is fitted to the measured shifts of 11 sites. Four of those are complex ions, which we calculated in salts of our own choice. We haven't compared this nucleus's calculated couplings with measured ones.", "The gradients are those of the magnetic state, whose order, uneven filling of the orbitals or slight distortion can give a site a gradient or an asymmetry that the structure's symmetry forbids.", "The remaining notes are on the crystal's structure and ground state.", "r²SCAN can give a metal moments that are too large, or that the real one lacks, and can choose the wrong order."], "caution": "The crystal's structure or ground state is in some doubt; see the notes after the results.", "structure": {"cell": {"a": 3.09, "c": 5.725}, "sites": [["Mn", "1a", 0, 0, 0], ["Ru", "1b", 0, 0, 0.5], ["Al", "2h", 0.5, 0.5, 0.261]], "relaxed_in": "r²SCAN", "starting_structure": "a calculated one from the Alexandria database"}, "values": {"sites": {"Ru": {"isomer_shift_mm_per_s": -0.43, "quadrupole_coupling_mm_per_s": -0.37, "Vzz_1e21_V_per_m2": -4.76, "asymmetry": 0.46, "Vzz_axis": "along c (towards a neighbouring Mn)", "contact_hyperfine_field_T": null}}}, "ground_state": {"method": "r²SCAN", "program": "dft", "energy_above_hull_meV_per_atom": 8, "magnetic_order": "antiferromagnetic"}, "notes_on_the_results": {"notes": ["At Ru the calculation gives a contact hyperfine field of zero.", "By Löwdin's projections, Ru's d orbitals hold 7.67 electrons, and dxy + dx²−y² − (dxz + dyz)/2 − dz² is −0.12, with z along the axis of Vzz. These counts move charge from anions to cations, so they compare only between sites with like neighbours, and to about 0.03 electron. A positive imbalance makes Vzz more positive, but uneven p orbitals, which aren't counted, often outweigh it.", "The remaining notes are on the crystal's structure and ground state.", "In its magnetic order, a distortion strains the crystal by up to 0.5%, which is averaged out in the structure that is given."]}, "run_times": {"this_property": ["r²SCAN single point with electric field gradients, 2 runs (8 atoms, spin-polarised): 30 s (1,792 k-points) and 54 s (3,600 k-points) on 16 vCPUs (AMD EPYC).", "r²SCAN single point (8 atoms, 792 k-points, spin-polarised): 24 s on 16 vCPUs (AMD EPYC).", "Together these used 29 vCPU-minutes."]}}